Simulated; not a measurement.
{"formula": "LaCrTeO6", "space_group": "P-31c", "property": "refractive index and optical absorption", "method": {"name": "r²SCAN+U by independent particles, moved to HSE06's gap, without excitons, local fields, phonons or spin–orbit coupling", "program": "dft", "known_error": "We have no test on magnets, and in our tests on 54 other crystals with direct gaps over 1.2 eV, it missed the refractive index measured below the gap by 3% on average."}, "notes": ["In a magnet one shift for all transitions is crude, and those within an ion's own shell, which colour many such crystals, are missing. If p, d or f levels of Te form a band edge, spin–orbit coupling mixes them, which can brighten a weak or forbidden transition, though not one that parity forbids, and can shrink the spread between polarisations. r²SCAN+U misplaces the f levels of La, so the transitions from or to them are unreliable.", "The onsets share the error of HSE06's gap. In our tests on 44 magnetic insulators of 3d metals, HSE06 missed the measured gap, mostly an edge of absorption, by 0.7 eV on average, and was usually too wide.", "The remaining notes are on the crystal's structure and ground state.", "In our tests on oxides, the gap in r²SCAN with a U missed measured ones by 0.5 eV on average, and was about as often too wide as too narrow.", "r²SCAN+U can choose the wrong magnetic order, or give one to a crystal that really has none."], "caution": "Some of these results are doubtful; see the notes after them.", "values": {"refractive_index_at_long_wavelengths": 1.93, "electronic_permittivity": 3.73, "refractive_index_at_589_nm": 1.97, "refractive_index_at_589_nm_by_polarisation": {"across c": 1.99, "along c": 1.93}, "birefringence_at_long_wavelengths": 0.053, "birefringence_at_589_nm": 0.06, "abbe_number": 39, "onset_of_direct_absorption_at_1_per_μm_eV": 4.74, "onset_above_band_gap_eV": 0.24, "onset_of_direct_absorption_at_10_per_μm_eV": 5.08, "direct_absorption_at_589_nm_per_μm": 0, "efficiency_of_an_ideal_solar_cell_0.5_μm_thick_by_direct_absorption_percent": 0.0}, "structure": {"cell": {"a": 5.173, "c": 10.421}, "sites": [["La", "2b", 0, 0, 0], ["Cr", "2c", "1/3", "2/3", 0.25], ["Te", "2d", "2/3", "1/3", 0.25], ["O", "12i", 0.0089, 0.3757, 0.6462]], "relaxed_in": "r²SCAN+U (U = 1 eV on Cr)", "starting_structure": "a calculated one from the Materials Project"}, "ground_state": {"method": "r²SCAN+U", "program": "dft", "energy_above_hull_meV_per_atom": 0, "magnetic_order": "antiferromagnetic"}, "notes_on_the_results": {"notes": ["Every transition is moved up by 1.29 eV, which makes the least direct gap 4.58 eV, as in HSE06. The band gap in HSE06 is 4.50 eV, and without phonons nothing is absorbed between the two.", "The transition across r²SCAN+U's least direct gap is forbidden or nearly so: its Kane energy 2|p|²/m is under 0.01 eV. The first transition at that point whose mean Kane energy is 1 eV or more lies 1.70 eV higher.", "Some polarisation reaches 1 per μm at 4.71 eV, and at 5.01 eV all of them do, a spread of 0.30 eV. By axis, it is first reached at 4.73 eV across c and 5.01 eV along c.", "Up to 12 eV, the mean ε₂, smoothed, has peaks of 0.72 at 5.1 eV, 4.2 at 6.8 eV, 4.9 at 8.3 eV and 5.7 at 10.8 eV.", "The order of its spins splits polarisations that the given structure makes alike, so the spread of the onsets is unsure, and the birefringence may owe something to that order."]}, "run_times": {"this_property": ["HSE06 single point with band energies (36 atoms, 12 k-points, bands at 6 k-points, spin-polarised): 9.4 min on 16 vCPUs (AMD EPYC).", "r²SCAN+U single point with independent-particle optics, 2 runs (36 atoms, 128 k-points, spin-polarised): 80 s (1 k-point for the optics, 124 empty bands) and 2.5 h (173 empty bands) on 16 vCPUs (AMD EPYC).", "Together these used 42 vCPU-hours."]}}